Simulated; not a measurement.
{"formula": "BaS2", "space_group": "C2/c", "property": "doping limits", "method": {"name": "r²SCAN+rVV10 supercells of the charged native defects, at one k-point, corrected for their size, and set against HSE06's band edges", "program": "VASP 6.6.1, with our DFT code for the band edges and the permittivity, and pydefect 0.10.1 for the correction", "known_error": "Where two crystals' limits differed by 0.75 eV or more, the one with the lower value had reached the higher measured carrier density in 26 of 26 p-type pairs, mostly against three oxides, and 36 of 47 n-type ones, and in wide gaps the limits can be too hopeful by 0.7 eV or more."}, "notes": ["The limits are from vacancies of Ba and S; the vacancy of a whole S₂ group; interstitial Ba and S; the antisites Ba on S and S on Ba. Net charges are in brackets, with any spin. The elements' usual charges are no guide here, so each is taken with its electrons paired at growing charges of both signs, up to one that is too great for it, and beyond 4 only as far as its ions' full charges lead. One that involves only Ba keeps its usual charge, though. Unpaired electrons are tried where one of those states has a level for them. A listed state needn't be the defect's stable one anywhere in the gap, and at a high charge may include carriers that the host traps beside it. A defect that rebuilds its bonds in a way that wasn't calculated may cost less, which would make a limit too hopeful. No group was calculated as an interstitial. The supercell has 48 atoms, and its images lie 9.5 Å apart. There, at one mean-value k-point, away from Γ, VASP relaxed 75 defect structures with PBEsol, and then, with r²SCAN+rVV10, each defect's best at each charge that it held. A relaxation stops, often at its first step in the second functional, once it is predicted to gain under 4 meV more in the first or 8 meV in the second, and that gain is counted. One that runs out of steps may have up to 50 meV left. The size correction (after Kumagai and Oba) uses a static permittivity of 8.1 to 10.0 by axis.", "A limit is the Fermi level at which the first of these native defects costs nothing, and says nothing of whether a dopant dissolves or is shallow.", "The remaining notes are on the crystal's structure and ground state.", "The gap in r²SCAN+rVV10 is typically 20 to 30% too narrow, by our tests."], "caution": "Some of these results are doubtful; see the notes after them.", "values": {"host_band_gap_eV": 2.71, "p_type_limit_above_valence_band_eV": -0.32, "n_type_limit_below_conduction_band_eV": 0.61, "growth_for_these_limits": "the only one that competing phases leave", "are_only_lower_bounds": true}, "structure": {"cell": {"a": 9.302, "b": 4.739, "c": 9.03, "beta": 118.32}, "sites": [["Ba", "4e", 0, 0.1437, 0.25], ["S", "8f", 0.1612, 0.353, 0.0221]], "relaxed_in": "r²SCAN+rVV10", "starting_structure": "a measured one from the Crystallography Open Database"}, "ground_state": {"method": "r²SCAN+rVV10", "program": "our DFT code", "energy_above_hull_meV_per_atom": 6, "magnetic_order": "none"}, "notes_on_the_results": {"notes": ["Aligned by the mean electrostatic potential, HSE06's valence-band top lies 0.42 eV below r²SCAN+rVV10's, and its conduction-band bottom 0.36 eV above r²SCAN+rVV10's, whose gap is 1.92 eV with the supercell's settings. The chemical potentials are bounded by the crystal's competing phases, calculated in our DFT code with r²SCAN+rVV10 at 0 K. Any lower form of its own formula is ignored. These energies put the crystal 6 meV per atom above its competing phases of other formulas, which is within the functional's error, so it is taken as level with them, which narrows the chemical potentials' range or fixes them.", "p-type limit: −0.32 eV, counted from the valence-band top into the gap, and so inside the band. Only with the Fermi level there would interstitial S (2+) cost nothing. In a gap this wide, the error in that edge leaves it open whether p-type doping is hindered. This is with chemical potentials, counted from the elements at 0 K, of −4.70 eV for Ba and −0.19 eV for S, in equilibrium with solid BaS from the Materials Project and solid BaS₃ from the Materials Project.", "In that growth, with the Fermi level at the valence-band top, the formation energies, in the order in which the donors would pin it, are 0.63 eV for interstitial S (2+), 1.10 eV for S on Ba (2+, spin 1), 1.16 eV for the S₂ vacancy (2+), 0.78 eV for interstitial S (+, spin 1/2), 2.06 eV for interstitial Ba (2+), 2.31 eV for Ba on S (2+), 1.32 eV for S on Ba (+, spin 1/2), 2.15 eV for the S₂ vacancy (+, spin 1/2), 3.51 eV for Ba on S (+, spin 1/2) and 3.71 eV for interstitial Ba (+, spin 1/2). Interstitial S (2+) has 2 S at 2.07 to 2.15 Å, and one Ba atom has moved 0.8 Å away from it.", "n-type limit: 0.61 eV, counted from the conduction-band bottom into the gap. With the Fermi level there, S on Ba (4−) costs nothing. This is in the same growth.", "In that growth, with the Fermi level at the conduction-band bottom, the formation energies, in the order in which the acceptors would pin it, are −2.43 eV for S on Ba (4−), −2.31 eV for interstitial S (4−), −1.13 eV for S on Ba (2−), −1.61 eV for S on Ba (3−, spin 1/2), −2.13 eV for the S vacancy (4−), −2.53 eV for the S vacancy (5−, spin 1/2), −2.41 eV for S on Ba (5−, spin 1/2), −2.38 eV for interstitial S (5−, spin 1/2), −0.89 eV for the Ba vacancy (2−), −1.29 eV for interstitial S (3−, spin 1/2), −0.67 eV for interstitial S (2−), −0.90 eV for the S vacancy (3−, spin 1/2), −1.16 eV for the S₂ vacancy (4−), −1.31 eV for the S₂ vacancy (5−, spin 1/2), −0.33 eV for the S vacancy (2−), 0.03 eV for the S₂ vacancy (3−, spin 1/2), 0.45 eV for Ba on S (5−, spin 1/2), 0.94 eV for Ba on S (4−), 0.25 eV for S on Ba (−, spin 1/2), 0.73 eV for the S₂ vacancy (2−), 0.38 eV for interstitial S (−, spin 1/2), 0.39 eV for the S vacancy (−, spin 1/2), 0.64 eV for the Ba vacancy (−, spin 1/2), 2.08 eV for Ba on S (3−, spin 1/2), 2.84 eV for Ba on S (2−), 1.48 eV for the S₂ vacancy (−, spin 1/2) and 4.04 eV for Ba on S (−, spin 1/2). Where a defect costs more at a greater charge, by these energies it never takes that charge with the Fermi level in the gap. S on Ba (4−) has 2 S at 2.05 to 2.10 Å, where Ba had 8 S at 3.15 to 3.24 Å (of which 6 S are now 3.73 to 5.13 Å away), and lies 1.9 Å off the site.", "HSE06 often falls short in a gap this wide. DD-RSH-CAM, a hybrid whose exact exchange follows the crystal's screening in r²SCAN, puts the band edges 3.5 eV apart, by our DFT code and without spin–orbit coupling. With its edges in place of HSE06's, the same defects would give an n-type limit of 0.98 eV. In our tests on four oxides and nitrides, published n-type limits lay within about 0.2 eV of DD-RSH-CAM's, and three p-type ones between the two hybrids'.", "The S vacancy (2+), the S vacancy (+), the S₂ vacancy (4+), the S₂ vacancy (3+), interstitial S (4+), interstitial S (3+), Ba on S (4+), S on Ba (4+) and S on Ba (3+) are left out, since each doesn't hold that charge here, and takes electrons from the valence band or from distant atoms. Whether a defect holds a charge was tested only in PBEsol or r²SCAN, so a state that is left out might be held with the Fermi level between r²SCAN's band edge and HSE06's. The p-type limit lies beyond r²SCAN's own band edge, so such a state could pin the Fermi level sooner. A hole or an electron in a wide orbital that is made of a band's own states is taken to move with that band's edge from r²SCAN to HSE06. The formation energies above include that change, which is 0.42 eV for interstitial S (+, spin 1/2).", "A self-trapped hole in the perfect crystal, which isn't counted here, costs nothing with the Fermi level perhaps 0.21 eV above the valence-band top, so by this method it pins the Fermi level there first.", "A self-trapped electron in the perfect crystal, which isn't counted here, costs nothing with the Fermi level 0.87 eV below the conduction-band bottom, so by this method it pins the Fermi level there first.", "The remaining notes are on the crystal's structure and ground state.", "Learned potentials relaxed some other structures of this formula and put them higher, and DFT didn't calculate them, so one may still be lower."]}, "run_times": {"this_property": ["Our DFT code, r²SCAN single point, 2 runs (6 atoms): 5 s (64 k-points) and 9 s (240 k-points) on 4 vCPUs (AMD EPYC).", "Our DFT code, r²SCAN single point with band energies, 3 runs (6 atoms): from 6 s (64 k-points, bands at 20 k-points) to 10 s (64 k-points, bands at 103 k-points) on 4 vCPUs (AMD EPYC), summing to 23 s.", "Our DFT code, HSE06 single point with band energies (6 atoms, 64 k-points, bands at 2 k-points): 34 s on 16 vCPUs (AMD EPYC).", "Our DFT code, r²SCAN DFPT Γ-point phonons, permittivity and Born charges with their ground state (6 atoms, 98 k-points, further k-points of its own for the field's response): 12 s on 16 vCPUs (AMD EPYC).", "pydefect, finite-size charge corrections, 113 runs: 2 to 3 s each on 4 vCPUs (AMD EPYC), summing to 4.1 min.", "Our DFT code, r²SCAN DFPT permittivity and Born charges with their ground state (6 atoms, 98 k-points, further k-points of its own for the field's response): 14 s on 16 vCPUs (AMD EPYC).", "Our DFT code, RPA@r²SCAN dielectric matrix at one q-point with its ground state (6 atoms, 3 k-points, 731 empty bands, 150 eV screening cutoff): 6 s on 16 vCPUs (AMD EPYC).", "Our DFT code, DD-RSH-CAM single point (6 atoms, 64 k-points): 39 s on 16 vCPUs (AMD EPYC).", "Our DFT code, DD-RSH-CAM's screened stand-in single point with band energies (6 atoms, 64 k-points, bands at 2 k-points): 39 s on 16 vCPUs (AMD EPYC).", "Its runs, timed or not, include those on the perfect crystal, and any on an element, but not those behind its hull of competing phases."]}}